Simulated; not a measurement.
{"formula": "Y3Ni2AuIn3", "space_group": "P-62m", "property": "Bader charges", "method": {"name": "r²SCAN, with Bader's analysis of the density", "program": "our DFT code", "known_error": "In our tests on over 100 crystals, our DFT code's and VASP's mean charges of an element differed by 0.01 e in the median, and by about 0.3 e at most, in perchlorates, where our DFT code's match a calculation with all the electrons."}, "notes": ["A Bader charge is not an oxidation state: in a salt it's usually smaller, and in an alloy it also counts how the atoms share the space.", "Our own script averages the atoms' charges, and gives any maximum of the density on a bond between two like atoms of a non-metal or metalloid to those atoms.", "Electrons between the atoms, as in an electride, count as an atom's unless the density has a maximum there.", "The values leave out spin–orbit coupling."], "values": {"mean_charges_e": {"Y": 1.62, "Ni": -1.25, "Au": -1.36, "In": -0.33}, "mean_basin_volumes_Å3": {"Y": 16.1, "Ni": 22.2, "Au": 25.3, "In": 23.9}}, "structure": {"cell": {"a": 7.585, "c": 3.811}, "sites": [["Y", "3f", 0.4066, 0, 0], ["Ni", "2d", "1/3", "2/3", 0.5], ["Au", "1a", 0, 0, 0], ["In", "3g", 0.7243, 0, 0.5]], "relaxed_in": "r²SCAN", "starting_structure": "a calculated one from the Open Quantum Materials Database"}, "ground_state": {"method": "r²SCAN", "program": "our DFT code", "energy_above_hull_meV_per_atom": 38, "magnetic_order": "none"}, "run_times": {"this_property": ["Our DFT code, r²SCAN single point with Bader charges (9 atoms, 637 k-points): 40 s on 4 vCPUs (AMD EPYC)."]}}